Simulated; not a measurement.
{"film": "NiSi2", "face": "NiSi₂(111)", "precursor": "Ni(acac)2", "co_reactants": ["SiH3N(CH3)2"], "abbreviations": {"Hacac": "acetylacetone (enol), C5H8O2", "acac": "acetylacetonate, C5H7O2"}, "about": "A calculated cycle of thermal atomic layer deposition (ALD), in growth on one face of the film itself, so it says nothing of nucleation on another material. Its values are calculated, and use a measurement only where they say so. The precursor and the process may never have been tried, and volatility wasn't calculated. * marks an adsorbed species, (g) a gas and (s) a solid. Formulas show which atoms are joined, and no multiple bonds.", "caveat": "In rev-vdW-DF2's tests of this slab with Cl, CO and an adatom, a finer k-mesh than the energies' moved an energy of adsorption by up to 0.02 eV (2.5%), a wider cell (where the site was the same) by 0.009 eV (1.1%), and more held layers by 0.01 eV (1.2%), where the percentages are of those energies' mean size.", "series": ["Thermal ALD on NiSi₂(111) with SiH3N(CH3)2, in which the metal's precursor changes", "Thermal ALD on NiSi₂(111) from Ni(acac)2, in which the co-reactant changes", "Thermal ALD from Ni(acac)2 and SiH3N(CH3)2, in which the film or its face changes"], "conditions": "Ni(acac)2 at 10 Pa for 2 s, then SiH3N(CH3)2 at 100 Pa for 10 s, each followed by 5 s in vacuum.", "method": {"slab": "The slab was cut from the crystal at rev-vdW-DF2's lattice (a = 5.437 Å), and is 10.9 Å thick, with its lowest 50% of atoms held and Si outermost. In rev-vdW-DF2 it had the lowest surface energy of 18 endings of 9 low-index faces that aren't polar, each in its smallest cell, at chemical potentials midway between those of the film's equilibria with its two neighbouring solids.", "dft": "Plane-wave PAW DFT in our DFT code. Each adsorbed fragment and each step was calculated alone on a slab about 11 to 14 Å wide. Learned potentials proposed poses and paths, and rev-vdW-DF2 gave the structures and the adsorbates' harmonic vibrations. r²SCAN+rVV10, optB88-vdW and RPBE are single points on those. optB88-vdW is close kin to rev-vdW-DF2, so their agreement shows little. RPBE has no dispersion, and can leave a molecule unbound on those structures, which acts as a false barrier to its landing, so its kinetics means little for bulky precursors.", "network": "The steps were listed by rule: the loss of each ligand, the scissions of small fragments, chosen transfers of H and of ligands, and the ways to volatile products. A step outside that list may be faster. A metal complex or silane that any of our cycles doses is taken only in the pose in which it lands, even where a step makes it on the face. Some have a form that is lower by 0.2 to about 2 eV, so such a step can be far too slow. A larger ligand breaks down only by the one or two routes that a rough search with the learned potential PET-MAD found easiest, and takes H in one order. That choice matters: for one Ru precursor, adding other cycles' carbon fragments cut the growth 7 to 600 times, and the precursor's own deposition thousands of times.", "rates": "Harmonic transition-state theory, on the adsorbates' own modes less a saddle's lowest, with those under 50 cm⁻¹ raised to that, and ideal gases with their full entropy. There's no tunnelling, and equivalent paths count once. Diffusion and a molecule's landing in its adsorbed state are assumed to have no barrier. An atom joins or leaves a solid, with no barrier, as a bare adatom. On a flat face a lone one usually lies well above the solid, so the last ligand may leave more easily at a real step or island. A metal atom can also do so with one of the face's O, as at a kink, and in a further run with one halogen. Either can give etching, which may or may not be real. Where DFT's layers of a compound film's own elements, or of Al or Zn, gather into islands, atoms also pass straight between those and the solids, which can speed etching as well as growth, though a step's values are a lone adatom's. Other atoms first have to leave theirs.", "simulation": "Our own mean-field rate equations, with 15 sites a nm² and nothing fitted to measurements, ran from the clean face for up to 100 cycles. Residues can go on building up for thousands, so even a growth that isn't marked as still changing may later fall, or stop. By-products never return, one with a metal, Si or B but no C or H leaves no faster than its vapour pressure in that functional allows (where it isn't also a reactant, and the calculated solids and 100 Pa of O2 can make it up; RPBE's is often many powers of ten above the others', and can give false etching), and the face keeps its structure. In a cycle, residues stay on top and block the face, and a solid that their chemical potentials favour is only noted. The precursor was also run by itself, on the steps that all its cycles on this face share, and once more with its metal's carbides, nitrides, oxides and phosphides free to grow and one atomic layer of the film within reach. Any carbon of its own can also become graphite, with no barrier, in a third such run, and in no other. In those three its own O, and its N except on a nitride, are crowded as its other fragments are. No other solid has a surface of its own, so the model can miss the growth of an oxide that ends a real window. The cycles ended sooner only where they repeated exactly, or were very slow to integrate. Any others are marked as still changing if their deposit varied by over 5% plus 0.005 atoms a nm² in the last 30, unless they swing. A swing's mean can depend on the time steps. The metal and each calculated compound of the film's two elements can grow, with no barrier to nucleation or to mixing, though a bare metal atom reaches a compound only through its pure solid, and one atomic layer of the earlier film can react in each cycle, or in the whole of a reactant's run by itself. Many windows rest on that depth. Si or B that nothing takes up stays adsorbed, so its dose limits itself by assumption. Bare foreign adatoms that are under 1e-20 a site name no solid, unless the face also holds islands of them, or bare carbon chains.", "crowding": "A fragment's binding weakens as in DFT's layers of it, or of one with the same two or more atoms other than H, and steeply beyond the densest, which a small cell can make too sharp for a large ligand. Any other, and NH3, is raised by the layer's spreading pressure times its van der Waals footprint, and if it's volatile by at most its binding. Any attraction in DFT's layers is left out, unless single atoms gather into islands. A gas with a calculated vapour pressure counts as volatile above 1e-4 Pa, a sharp switch that can itself start or stop the growth. Only this cycle's own layers lend their curves, so another cycle on this face may crowd the same fragment differently. A molecule that may lie on top of the layer takes almost no room, so one that evaporates slowly can pile up past a layer. A metal complex's saddle is raised as its reactants are, and any other by the mean of its two sides. There are no hydrogen bonds between unlike species, so NH3 and H2O are hindered too much. In 5678 of our rev-vdW-DF2 calculations of a fragment or a saddle in a layer of another, made after this rule was chosen, the mean rise was 0.52 eV, and 0.80 eV by this rule, whose mean error was 0.50 eV (77% of the rises' mean size). 40% of those layers were of O, CO, Cl or F, and 75% on pure metals. A full layer can jam, since a step's products need their whole size in it, which can give a false lack of growth. Growth can be very sensitive to those sizes: making one residue 7% smaller cut one cycle's a hundredfold, and giving fragments that differ only in H their own sizes, in place of one, moved some onsets by over 200 K, in several functionals alike. The model also assumes that H crowds only H, that bare metal atoms crowd only each other, that a co-reactant's own O, N, halogen, Si, B, Al or Zn species crowd only each other (but for O beside a halide or oxide precursor), and that all the rest crowd each other. In DFT's layers those groups do crowd each other. The assumption stands in for a real layer's defects and for reactions on top of it, so the groups' amounts can add up to more than a real face holds. One further run has a single group. Where a layer was calculated in two cells, and its lone fragment binds more strongly in the wider one than in the narrower, that gain is left out, as is any smaller repulsion."}, "checks_against_measurements": ["This model missed our pass mark against published processes (70% of each outcome right, and temperatures within 50 K, better than guessing their median and 75% in order). So did an earlier version, whose cases guided its changes. It ran at its own doses, on flat faces, and is fitted to no case, but wasn't built blind to any. Growth counted, self-limited or not, at any temperature that the paper tried, unless one foreign solid stayed favoured. The figures are rev-vdW-DF2's. Its new cases are too few for a pass. Of 6 processes that grew the metal, it grew it in 3, but all of those are just old cases with one more dose. In 6 that grew an oxide or a nitride, it grew no metal, but nothing else either. For 7 precursors, its temperatures of decomposition were a mean 219 K from the published ones (42% of the absolute temperature; +162 K with its sign), or 120 K (23%; +40 K) if their carbon can become graphite, against 85 K for guessing their median. Many of the published ones are only upper bounds, and one is disputed. On the old cases, which are no test of the changes, it grew the metal in 19 of the 24 that did (RPBE in 4, and rev-vdW-DF2 in 2 if every adsorbate crowds every other), and wrongly in 3 of the 11 that didn't. It was off by 78 K (16%; +58 K) in 18 lowest reported temperatures of growth, against 47 K for guessing, and by 267 K (50%; +255 K) in 8 of decomposition, or 126 K (24%; +37 K) with graphite, against 86 K. Temperatures outside 50 to 650 °C count as those ends, and without graphite 9 of the 15 precursors didn't decompose below 650 °C. Most of the processes that grew the metal burn the ligands of Ru, Rh or Ir, and none confirms the model's growth from a chloride, or of a silicide or an aluminide.", "Against the tabulated enthalpies of 26 whole reactions of 12 precursors (halides, carbonyls and RuO₄), for each molecule of precursor, the mean absolute error was 1.57 eV (47% of the mean size) in rev-vdW-DF2, 1.59 (47%) in r²SCAN+rVV10, 1.94 (57%) in optB88-vdW and 1.76 (52%) in RPBE. Every one was too far uphill in every method, so the methods' spread doesn't show this error. VASP repeated three of them in all but RPBE, and was a further 0.05 to 0.36 eV uphill (2% to 13% of the error). In rev-vdW-DF2, 93 differences between them of over 0.3 eV (5.1 on average) were 15% off, and 95% had the right sign. So rev-vdW-DF2 missed our pass mark (0.5 eV and 15%). For 3 that burn two precursors' ligands, the mean absolute error was 5.53 eV (8.9% of the mean size) in rev-vdW-DF2, 4.46 (7.1%) in r²SCAN+rVV10, 5.67 (9.1%) in optB88-vdW and 4.88 (7.8%) in RPBE. So rev-vdW-DF2 missed our pass mark (the same).", "Against 15 barriers of small molecules on Ru, Rh, Ir and NiAl, derived from measurements (three are those of functionals that match molecular beams, one of them RPBE), the mean absolute error was 0.41 eV (46% of the mean size) in rev-vdW-DF2, 0.50 (55%) in r²SCAN+rVV10, 0.35 (39%) in optB88-vdW and 0.16 (18%) in RPBE. On average rev-vdW-DF2 put the 7 from the gas 0.56 eV (77%) too low, the 5 splittings on the surface 0.29 eV (31%) too low and the 3 recombinations 0.28 eV (22%) too high. In rev-vdW-DF2, 29 differences between them of over 0.2 eV (0.87 on average) were 58% off, and 86% had the right sign. So rev-vdW-DF2 missed our pass mark (0.2 eV and 25%, with differences under 50% off and 85% right in sign). RPBE met it. Trends between faces are barely tested. No measured case had a halogen, a precursor or a large ligand, or was on Mo or a silicide.", "Against 9 binding energies of H, O and small molecules on Ru, Rh and Ir, derived from measurements, the mean absolute error was 0.33 eV (29% of the mean size) in rev-vdW-DF2, 0.49 (43%) in r²SCAN+rVV10, 0.33 (29%) in optB88-vdW and 0.29 (25%) in RPBE. In rev-vdW-DF2, all of them were too strong. RPBE's error is mostly that of NH₃ and two alkanes, which it binds too weakly or not at all. In rev-vdW-DF2, 7 differences between them of over 0.2 eV (0.61 on average) were 25% off, and 100% had the right sign. So rev-vdW-DF2 missed our pass mark (0.2 eV and 25%, with differences under 50% off and 85% right in sign). Trends between faces are barely tested. No measured case had a halogen, a precursor or a large ligand, or was on Mo or a compound."], "this_network": {"fragments": 91, "steps": {"with a saddle": 134, "with no saddle on their lowest proposed path": 3, "with an estimated top": 4, "dropped, since a fragment of theirs falls apart by itself": 1}, "layers": 21}, "how_steps_are_given": "Each functional's list is the reaction energy and the barrier (electronic, in eV), and log10 of the rate constant per second at 200, 300 and 400 °C. All are for the bare face, and count from reactants that lie apart, so crowding changes them. A rate is the constant times each reactant's coverage, and a landing's is for one site at its dose's pressure. The bonds and the prefactor are rev-vdW-DF2's, and the prefactor goes with the electronic barrier at 300 °C. The lists of fastest steps rank only scissions, chosen transfers and desorption, and not additions or most other reverse steps, which may be faster.", "cycle": {"simulation": "rev-vdW-DF2's at 400 °C", "outcome": "no growth of NiSi2, with solid SiO2 favoured", "route": "A closed route for one unit of film, which doesn't run at any useful rate. It's pieced together from the commonest steps in any of that simulation's cycles, with a preference for taking up a co-reactant and for ordinary by-products.", "net": {"reaction": "Ni(acac)2(g) + 2 SiH3N(CH3)2(g) → NiSi2(s) + 2 CH3C(O)CHCCH2(g) + 2 CH3NCH2(g) + 3 H2(g) + 2 H2O(g)", "electronic energy, and free energy at 200, 300 and 400 °C with each gas at 1 bar, in eV": {"rev-vdW-DF2": [4.93, 0.11, -0.78, -1.67], "r²SCAN+rVV10": [5.66, 0.83, -0.06, -0.95], "optB88-vdW": [5.34, 0.51, -0.37, -1.27], "RPBE": [4.08, -0.74, -1.63, -2.52]}, "agreement": "The functionals agree on the sign at 300 °C, where they differ by up to 1.57 eV, or 221% of its mean size.", "by_other_methods": {"about": "Enthalpy at 298 K, partly from measurement. The gases and the solid's free atoms are in each method, in Gaussians, with rev-vdW-DF2's vibrations. The atoms condense by their elements' measured enthalpies of sublimation (CRC Handbook, 2000), and a compound forms from its elements in rev-vdW-DF2. It has no spin–orbit coupling, whose lowering of a heavy atom would put deposition further downhill. No rate or simulation uses it. Against the tabulated enthalpies of 12 reductions of gaseous halides and oxides by H₂, the mean absolute error was 0.46 eV (20% of the mean size) in ωB97M-V, 0.55 (23%) in ωB97M(2) and 0.35 (15%) in CCSD(T). So ωB97M-V missed our pass mark (0.5 eV and 15%). On the 26 reactions by which the slabs' methods were checked, the mean absolute error was 0.72 eV (21% of the mean size) in ωB97M-V, 0.85 (25%) in ωB97M(2) and 0.32 (9.4%) in CCSD(T). On the 3 that burn ligands, the mean absolute error was 1.68 eV (2.7% of the mean size) in ωB97M-V, 1.68 (2.7%) in ωB97M(2) and 0.32 (2.1%) in CCSD(T) (on the 1 that gave a value). No scored case had Rh or Ir. The double hybrid ωB97M(2) can break down on Ni and Co complexes: it gives 4.0 eV for Ni(CO)4 → Ni + 4 CO, over twice CCSD(T)'s 1.9. No scored case had Co.", "enthalpy_at_25_°C_eV": {"CCSD(T)": 4.34, "ωB97M-V": 4.41, "ωB97M(2)": 5.09}}}, "doses": [{"dose": "Ni(acac)2", "sum": "Ni(acac)2(g) + 2 Si* → NiSi2(s) + 2 CH3C(O)CHCCH2(g) + H2(g) + 2 O*", "steps": [{"step": "Ni(acac)2(g) → Ni(acac)2*", "rev-vdW-DF2": [-1.79, 0.0, 3.7, 3.7, 3.6], "r²SCAN+rVV10": [-2.41, 0.0, 3.7, 3.7, 3.6], "optB88-vdW": [-1.97, 0.0, 3.7, 3.7, 3.6], "RPBE": [0.11, 0.11, -3.3, -2.9, -2.7]}, {"step": "Ni(acac)2* → Ni(acac)* + acac*", "note": "Its lowest proposed path only rose, with no saddle, so the barrier is a lower bound for that path.", "rev-vdW-DF2": [-1.74, 0.15, 9.5, 9.7, 9.9], "r²SCAN+rVV10": [-1.32, 0.25, 8.4, 8.8, 9.1], "optB88-vdW": [-1.65, 0.14, 9.6, 9.8, 9.9], "RPBE": [-1.58, 0.58, 4.9, 5.9, 6.6], "log10_prefactor": 11.0}, {"step": "Ni(acac)* → Ni* + acac*", "rev-vdW-DF2": [0.15, 0.26, 10.5, 11.0, 11.3], "r²SCAN+rVV10": [0.12, 0.28, 10.3, 10.8, 11.2], "optB88-vdW": [0.16, 0.24, 10.7, 11.1, 11.5], "RPBE": [-0.02, 0.14, 11.7, 12.0, 12.2], "bonds_at_the_saddle": "Ni–C 2.97 Å", "log10_prefactor": 13.3}, {"step": "acac* → CH3C(O)CHC(CH2)O* + H*", "times": "2", "rev-vdW-DF2": [0.02, 0.56, 7.3, 8.1, 8.7], "r²SCAN+rVV10": [-0.05, 0.58, 7.1, 8.0, 8.5], "optB88-vdW": [-0.05, 0.56, 7.4, 8.2, 8.7], "RPBE": [0.1, 0.72, 5.6, 6.7, 7.5], "bonds_at_the_saddle": "C–H 1.57 Å", "log10_prefactor": 13.1}, {"step": "CH3C(O)CHC(CH2)O* → CH3C(O)CHCCH2* + O*", "times": "2", "rev-vdW-DF2": [0.05, 0.63, 6.1, 7.2, 8.0], "r²SCAN+rVV10": [0.01, 0.73, 5.1, 6.4, 7.3], "optB88-vdW": [0.07, 0.57, 6.7, 7.7, 8.4], "RPBE": [0.12, 0.61, 6.4, 7.4, 8.2], "bonds_at_the_saddle": "C–O 2.19 Å", "log10_prefactor": 12.8}, {"step": "CH3C(O)CHCCH2* → CH3C(O)CHCCH2(g)", "times": "2", "rev-vdW-DF2": [2.82, 2.82, -9.1, -4.0, -0.4], "r²SCAN+rVV10": [3.18, 3.18, -13.0, -7.2, -3.2], "optB88-vdW": [2.82, 2.82, -9.1, -4.0, -0.5], "RPBE": [1.54, 1.54, 4.6, 7.3, 9.2], "log10_prefactor": 20.8}, {"step": "2 H* → H2*", "rev-vdW-DF2": [0.52, 1.32, 0.0, 2.3, 3.9], "r²SCAN+rVV10": [0.79, 1.58, -2.8, 0.0, 1.9], "optB88-vdW": [0.54, 1.36, -0.5, 1.9, 3.5], "RPBE": [0.45, 1.36, -0.5, 1.9, 3.5], "bonds_at_the_saddle": "H–H 1.08 Å", "log10_prefactor": 13.9}, {"step": "H2* → H2(g)", "rev-vdW-DF2": [0.05, 0.05, 11.3, 11.2, 11.1], "r²SCAN+rVV10": [0.04, 0.04, 11.4, 11.3, 11.2], "optB88-vdW": [0.06, 0.06, 11.1, 11.1, 11.0], "RPBE": [-0.02, 0.0, 12.0, 11.8, 11.6], "log10_prefactor": 11.6}, {"step": "Ni* → Ni(s)", "reaction_energy_eV": {"rev-vdW-DF2": 0.28, "r²SCAN+rVV10": 0.28, "optB88-vdW": 0.23, "RPBE": 0.4}}, {"step": "1/2 Ni(s) + Si* → 1/2 NiSi2(s)", "times": "2", "reaction_energy_eV": {"rev-vdW-DF2": -0.59, "r²SCAN+rVV10": -0.73, "optB88-vdW": -0.47, "RPBE": -0.49}}]}, {"dose": "SiH3N(CH3)2", "sum": "2 SiH3N(CH3)2(g) + 2 O* → 2 CH3NCH2(g) + 2 H2(g) + 2 H2O(g) + 2 Si*", "steps": [{"step": "SiH3N(CH3)2(g) → SiH3N(CH3)2*", "times": "2", "rev-vdW-DF2": [-0.93, 0.0, 5.0, 4.9, 4.9], "r²SCAN+rVV10": [-1.06, 0.0, 5.0, 4.9, 4.9], "optB88-vdW": [-0.97, 0.0, 5.0, 4.9, 4.9], "RPBE": [0.16, 0.16, -2.8, -2.2, -1.8]}, {"step": "SiH3N(CH3)2* → SiH2N(CH3)2* + H*", "times": "2", "rev-vdW-DF2": [-0.44, 0.28, 9.4, 9.8, 10.1], "r²SCAN+rVV10": [-0.59, 0.29, 9.2, 9.7, 10.0], "optB88-vdW": [-0.43, 0.33, 8.9, 9.4, 9.7], "RPBE": [-0.47, 0.32, 8.9, 9.4, 9.8], "bonds_at_the_saddle": "Si–H 1.58 Å", "log10_prefactor": 12.2}, {"step": "SiH2N(CH3)2* → N(CH3)2* + SiH2*", "times": "2", "rev-vdW-DF2": [0.02, 0.31, 10.6, 11.1, 11.5], "r²SCAN+rVV10": [0.0, 0.32, 10.5, 11.0, 11.4], "optB88-vdW": [0.05, 0.33, 10.4, 10.9, 11.4], "RPBE": [-0.12, 0.3, 10.7, 11.2, 11.6], "bonds_at_the_saddle": "N–Si 2.97 Å", "log10_prefactor": 13.8}, {"step": "N(CH3)2* → CH3NCH2* + H*", "times": "2", "rev-vdW-DF2": [0.59, 0.97, 3.5, 5.1, 6.2], "r²SCAN+rVV10": [0.58, 1.0, 3.2, 4.8, 6.0], "optB88-vdW": [0.56, 0.99, 3.3, 4.9, 6.0], "RPBE": [0.62, 1.03, 2.8, 4.5, 5.7], "bonds_at_the_saddle": "C–H 1.82 Å", "log10_prefactor": 13.6}, {"step": "CH3NCH2* → CH3NCH2(g)", "times": "2", "rev-vdW-DF2": [1.36, 1.36, 3.8, 6.1, 7.8], "r²SCAN+rVV10": [1.5, 1.5, 2.3, 4.9, 6.7], "optB88-vdW": [1.41, 1.41, 3.2, 5.7, 7.4], "RPBE": [0.59, 0.59, 11.9, 12.9, 13.1], "log10_prefactor": 18.1}, {"step": "SiH2* → SiH* + H*", "times": "2", "rev-vdW-DF2": [-0.1, 0.39, 9.5, 10.1, 10.5], "r²SCAN+rVV10": [-0.14, 0.42, 9.1, 9.8, 10.3], "optB88-vdW": [-0.12, 0.42, 9.2, 9.9, 10.3], "RPBE": [-0.13, 0.37, 9.7, 10.3, 10.7], "bonds_at_the_saddle": "Si–H 1.98 Å", "log10_prefactor": 13.5}, {"step": "SiH* → Si* + H*", "times": "2", "note": "Its lowest proposed path only rose, with no saddle, so the barrier is a lower bound for that path.", "rev-vdW-DF2": [-0.28, 0.14, 11.8, 12.0, 12.2], "r²SCAN+rVV10": [-0.3, 0.19, 11.3, 11.6, 11.8], "optB88-vdW": [-0.32, 0.14, 11.8, 12.0, 12.2], "RPBE": [-0.33, 0.14, 11.8, 12.0, 12.1], "log10_prefactor": 13.2}, {"step": "2 H* → H2*", "times": "2", "values": "as above"}, {"step": "H2* → H2(g)", "times": "2", "values": "as above"}, {"step": "H* + O* → OH*", "times": "2", "rev-vdW-DF2": [-0.78, 0.72, 5.7, 6.9, 7.8], "r²SCAN+rVV10": [-0.86, 0.81, 4.8, 6.1, 7.1], "optB88-vdW": [-0.68, 0.81, 4.7, 6.1, 7.1], "RPBE": [-0.75, 0.88, 4.0, 5.5, 6.6], "bonds_at_the_saddle": "O–H 1.48 Å", "log10_prefactor": 13.3}, {"step": "OH* + H* → H2O*", "times": "2", "rev-vdW-DF2": [1.16, 1.65, -4.2, -1.2, 0.8], "r²SCAN+rVV10": [1.35, 1.85, -6.3, -3.0, -0.6], "optB88-vdW": [1.26, 1.77, -5.5, -2.4, -0.1], "RPBE": [1.13, 1.73, -5.1, -2.0, 0.2], "bonds_at_the_saddle": "O–H 1.32 Å", "log10_prefactor": 13.2}, {"step": "H2O* → H2O(g)", "times": "2", "rev-vdW-DF2": [0.26, 0.26, 12.7, 13.0, 13.1], "r²SCAN+rVV10": [0.35, 0.35, 11.8, 12.2, 12.5], "optB88-vdW": [0.25, 0.25, 12.9, 13.1, 13.1], "RPBE": [-0.05, 0.0, 13.0, 13.1, 13.1], "log10_prefactor": 15.3}]}]}, "competing_reactions": {"fastest_steps_of_each_reactant_and_ligand": {"Ni(acac)2*": [{"step": "Ni(acac)2* → Ni(acac)* + acac*", "values": "as above"}, {"step": "Ni(acac)2* → Ni(acac)2(g)", "rev-vdW-DF2": [1.79, 1.79, -0.3, 2.9, 5.2], "r²SCAN+rVV10": [2.41, 2.41, -6.9, -2.5, 0.6], "optB88-vdW": [1.97, 1.97, -2.2, 1.4, 3.9], "RPBE": [-0.11, 0.0, 13.0, 13.1, 13.1], "log10_prefactor": 18.7}, {"step": "Ni(acac)2* + H* → Ni(acac)* + Hacac*", "note": "Its top isn't a converged saddle, but is held where a learned potential's was.", "rev-vdW-DF2": [-1.5, 1.3, 2.9, 4.0], "r²SCAN+rVV10": [-0.99, 1.13, -1.0, 1.0, 2.4], "optB88-vdW": [-1.36, 0.95, 0.9, 2.5, 3.7], "RPBE": [-1.17, 1.44, -4.3, -1.7, 0.1], "log10_prefactor": 10.9}], "SiH3N(CH3)2*": [{"step": "SiH3N(CH3)2* → SiH3N(CH3)2(g)", "rev-vdW-DF2": [0.93, 0.93, 9.1, 10.6, 11.6], "r²SCAN+rVV10": [1.06, 1.06, 7.8, 9.5, 10.7], "optB88-vdW": [0.97, 0.97, 8.7, 10.3, 11.4], "RPBE": [-0.16, 0.0, 13.0, 13.1, 13.1], "log10_prefactor": 18.8}, {"step": "SiH3N(CH3)2* → SiH2N(CH3)2* + H*", "values": "as above"}, {"step": "SiH3N(CH3)2* → N(CH3)2* + SiH3*", "note": "Its top isn't a converged saddle, but is held where a learned potential's was.", "rev-vdW-DF2": [-0.47, 0.41, 9.1, 9.7, 10.1], "r²SCAN+rVV10": [-0.55, 0.43, 8.9, 9.5, 10.0], "optB88-vdW": [-0.5, 0.45, 8.7, 9.4, 9.8], "RPBE": [-0.7, 0.4, 9.2, 9.8, 10.2], "log10_prefactor": 13.3}], "acac*": [{"step": "acac* → CH3C(O)CHC(CH2)O* + H*", "values": "as above"}]}, "the_precursor_alone": {"about": "One dose and purge of the precursor on the clean face at 400 °C, in rev-vdW-DF2's simulation.", "gases_given_off_less_taken_up_per_nm2": {"CH3C(O)CHCCH2(g)": 7.5, "Ni(acac)2(g)": -4.6, "H2(g)": 3.2, "CH3CCH(g)": 1.7, "C2H4(g)": 1.4, "C2H2(g)": 0.27, "H2O(g)": 0.0088}, "left_on_each_nm2": {"O*": 11, "Si*": 0.35}, "one_of_its_routes": "NiSi2(s) + Ni(acac)2(g) → 2 NiSi(s) + 2 CH3C(O)CHCCH2(g) + H2(g) + 2 O*", "steps": [{"step": "Ni(acac)2(g) → Ni(acac)2*", "values": "as above"}, {"step": "Ni(acac)2* → Ni(acac)* + acac*", "values": "as above"}, {"step": "Ni(acac)* → Ni* + acac*", "values": "as above"}, {"step": "acac* → CH3C(O)CHC(CH2)O* + H*", "times": "2", "values": "as above"}, {"step": "CH3C(O)CHC(CH2)O* → CH3C(O)CHCCH2* + O*", "times": "2", "values": "as above"}, {"step": "CH3C(O)CHCCH2* → CH3C(O)CHCCH2(g)", "times": "2", "values": "as above"}, {"step": "2 H* → H2*", "values": "as above"}, {"step": "H2* → H2(g)", "values": "as above"}, {"step": "Ni* → Ni(s)", "values": "as above"}, {"step": "NiSi2(s) → NiSi(s) + Si*", "times": "2", "reaction_energy_eV": {"rev-vdW-DF2": 0.1, "r²SCAN+rVV10": 0.3, "optB88-vdW": -0.01, "RPBE": 0.04}}, {"step": "1/2 Ni(s) + Si* → 1/2 NiSi2(s)", "times": "2", "values": "as above"}]}, "by_thermodynamics": {"about": "Each reactant's most favourable overall reaction by itself or with the film, whatever its rate, among the calculated solids and this network's gases, by rev-vdW-DF2's free energy at 300 °C.", "Ni(acac)2": {"reaction": "13 NiSi2(s) + Ni(acac)2(g) → 14 NiSi(s) + 2 SiO2(s) + 10 SiC(s) + 7 H2(g)", "electronic energy, and free energy at 200, 300 and 400 °C with each gas at 1 bar, in eV": {"rev-vdW-DF2": [-15.15, -18.74, -19.17, -19.61], "r²SCAN+rVV10": [-15.16, -18.76, -19.19, -19.63], "optB88-vdW": [-16.66, -20.26, -20.69, -21.13], "RPBE": [-10.45, -14.05, -14.48, -14.92]}, "agreement": "The functionals agree on the sign at 300 °C, where they differ by up to 6.21 eV, or 34% of its mean size."}, "SiH3N(CH3)2": {"reaction": "7/4 NiSi2(s) + SiH3N(CH3)2(g) → 1/4 Si3N4(s) + 7/4 NiSi(s) + 2 SiC(s) + 9/2 H2(g)", "electronic energy, and free energy at 200, 300 and 400 °C with each gas at 1 bar, in eV": {"rev-vdW-DF2": [-2.16, -4.37, -4.69, -5.01], "r²SCAN+rVV10": [-2.15, -4.36, -4.67, -5.0], "optB88-vdW": [-2.39, -4.6, -4.91, -5.24], "RPBE": [-0.97, -3.18, -3.5, -3.82]}, "agreement": "The functionals agree on the sign at 300 °C, where they differ by up to 1.41 eV, or 32% of its mean size."}}, "decomposition_in_the_gas": {"method": "Single points in Gaussian bases in our DFT code, on PBE0-D3(BJ) structures, for the single steps that a search with the learned potential OrbMol-v2 found likeliest. Saddles have transition-state theory's rates, and bonds that break without one a ceiling, from rejoining at every collision. The rates are for 10 Pa of the vapour in 100 Pa of N2, and are forward ones alone, so less is lost where the products rejoin. Surfaces, chains and routes of several steps aren't counted, and can be far faster. Against 5 measured rates of silanes' and aluminium alkyls' eliminations at high pressure, the rates were off by a mean factor of 18.1 in ωB97M-V, 19.8 in PBE0-D3(BJ) and 86.0 in r²SCAN-D4. As free-energy barriers, in ωB97M-V, 8 differences between them of over 0.2 eV (0.68 on average) were 29% off, and 100% had the right sign. So ωB97M-V missed our pass mark (tenfold, with differences under 50% off and 85% right in sign). No transition metal's rate was checked, nor the slowing at low pressure. These rates aren't in the simulation.", "Ni(acac)2": {"fastest_at_400_°C": "Ni(acac)2 → Ni(acac)(CH3) + CH3C(O)CHCO", "doubts": ["Some of these results are doubtful; see the notes after them."], "log10 of a ceiling on the calculated channels' forward rate per second at 200, 300 and 400 °C": {"ωB97M-V": [-10.2, -6.0, -3.0], "PBE0-D3(BJ)": [-9.4, -5.3, -2.4], "r²SCAN-D4": [-10.0, -4.3, -0.3], "ωB97M(2)": [-12.4, -6.2, -1.9], "CCSD(T)": [-10.5, -4.7, -0.6]}, "notes_on_the_results": {"doubts": ["The fastest channel, Ni(acac)2 → Ni(acac)(CH3) + CH3C(O)CHCO, needs a change of spin, so its real rate may be lower by many powers of ten.", "ωB97M-V's barrier of Ni(acac)2 → Ni(acac)(CH3) + CH3C(O)CHCO is 31 kJ/mol above CCSD(T)'s 192 (both electronic), so the main value is unsure."]}}, "SiH3N(CH3)2": {"fastest_at_400_°C": "SiH3N(CH3)2 → SiHN(CH3)2 + H2", "log10 of the calculated channels' forward rate per second at 200, 300 and 400 °C": {"ωB97M-V": [-14.8, -9.8, -6.3], "PBE0-D3(BJ)": [-13.4, -8.7, -5.3], "r²SCAN-D4": [-12.9, -8.3, -4.9], "ωB97M(2)": [-15.8, -10.6, -7.0], "CCSD(T)": [-15.0, -10.0, -6.5]}}}}, "simulated_growth": {"about": "Simulated every 25 °C. Growth is the metal's atoms a nm² in the last cycle, and counts from 0.15. It's unlimited, as in chemical vapour deposition, if it's over 30 or if a dose of the precursor by itself still deposits over a quarter as much after 200 to 1,900 s of it, on the shared steps, which lack any traps or routes that this cycle's add. That deposit may then still be changing, by tenfold or more. What one reactant deposits otherwise is named at about that share, and etching is a net loss of the metal. Such rates assume an endless supply of gas. Self-limited growth needn't be saturated, since the cycle may clear the residues that stop a reactant by itself. A window is where growth is self-limited, the metal's share of the deposit is within 9 at.% of the film's, the precursor doesn't go on depositing with its residues, and no foreign solid is named. One is named only if it's favoured at the end of every dose (in unlimited growth, of the precursor's), among the elements and the incomplete set of compounds, nearly all binary, that were calculated. The face also has to hold over one atom a nm² of each of its foreign elements, even if only in whole ligands, so a solid may be favoured within a window too. Of several, the one that gains most for each of its atoms is named, though another may be more stable. All four functionals put every checked deposition from a halide, a carbonyl or RuO4 too far uphill, by about half of its enthalpy's mean size, so a lack of growth, or etching, may be false even where they agree.", "doubt": "The precursor's carbon has no sink in the model's main runs, so any that stays shuts the face, and limits the growth by assumption. A lack of deposition by the precursor alone, or a window's upper end, is therefore no sign that it's stable. In the other limit, if its carbon can also become graphite with no barrier, which may be too easy, the precursor alone still stops up to 650 °C in rev-vdW-DF2. Other residues, or fragments that don't reach bare C, can still shut the face, so that is no sign of stability either. Near or below the simulated amounts of O*, DFT's layers rebuild the face or react, so their saturation is unsure, and a real face may go on reacting.", "rev-vdW-DF2": {"outcomes": {"50 to 650 °C": "no growth of NiSi2, with solid SiO2 favoured"}, "°C": [100, 150, 200, 250, 300, 350, 400], "Ni in a cycle": [0.005, 0.017, 0, 0, 0, 0, 0], "Si in a cycle": [0.01, 0.034, 0, 0, 0, 0, 0], "Ni from the precursor alone, with no sink for its carbon": [0, 0.022, 0, 0, 0, 0, 0], "Ni from the precursor alone, if its residues can form solids, and its carbon graphite, with no barrier": [0, 0.022, 0, 0, 0, 0, 0], "still_changing_in_the_last_cycle": "150 °C", "C left in broken ligands by its first dose": [20, 21, 19, 5.0, 0.69, 0.46, 0.047], "at_400_°C_where_the_cycles_give_no_growth": {"left_on_each_nm2": {"Si*": 16, "O*": 11}, "most_limiting_step": "The face is still slowly filling with O, of which the doses remove less than they bring."}}, "r²SCAN+rVV10": {"outcomes": {"50 to 650 °C": "no growth of NiSi2, with solid SiO2 favoured"}, "°C": [100, 150, 200, 250, 300, 350, 400], "Ni in a cycle": [0, 0.012, 0, 0, 0, 0, 0], "Si in a cycle": [0, 0.024, 0, 0.0085, 0.0087, 0, 0], "Ni from the precursor alone, with no sink for its carbon": [0, 0.011, 0, 0, 0, 0, 0], "Ni from the precursor alone, if its residues can form solids, and its carbon graphite, with no barrier": [0, 0.011, 0, 0, 0, 0, 0], "still_changing_in_the_last_cycle": "175 and 300 °C", "C left in broken ligands by its first dose": [20, 18, 17, 17, 8.4, 0.58, 0.55], "at_400_°C_where_the_cycles_give_no_growth": {"left_on_each_nm2": {"Si*": 16, "O*": 11}, "most_limiting_step": "The face is still slowly filling with O, of which the doses remove less than they bring."}}, "optB88-vdW": {"outcomes": {"50 to 650 °C": "no growth of NiSi2, with solid SiO2 favoured"}, "°C": [100, 150, 200, 250, 300, 350, 400], "Ni in a cycle": [0.016, 0, 0, 0, 0, 0, 0], "Si in a cycle": [0.052, 0, 0, 0, 0, 0, 0], "Ni from the precursor alone, with no sink for its carbon": [0.014, 0, 0, 0, 0, 0, 0], "Ni from the precursor alone, if its residues can form solids, and its carbon graphite, with no barrier": [0.014, 0, 0, 0, 0, 0, 0], "still_changing_in_the_last_cycle": "125 °C", "C left in broken ligands by its first dose": [20, 23, 17, 4.5, 0.56, 0.12, 0.0056], "at_400_°C_where_the_cycles_give_no_growth": {"left_on_each_nm2": {"Si*": 16, "O*": 11}, "most_limiting_step": "The face is still slowly filling with O, of which the doses remove less than they bring."}}, "RPBE": {"outcomes": {"50 to 650 °C": "no growth of NiSi2"}, "°C": [100, 150, 200, 250, 300, 350, 400], "Ni in a cycle": [0, 0, 0, 0, 0, 0, 0], "Si in a cycle": [0, 0, 0, 0, 0, 0, 0], "Ni from the precursor alone, with no sink for its carbon": [0, 0, 0, 0, 0, 0, 0], "Ni from the precursor alone, if its residues can form solids, and its carbon graphite, with no barrier": [0, 0, 0, 0, 0, 0, 0], "C left in broken ligands by its first dose": [0, 0, 0, 0, 0, 0, 0], "at_400_°C_where_the_cycles_give_no_growth": {"left_on_each_nm2": {"Si*": 1.5}, "most_limiting_step": "SiH3N(CH3)2* → N(CH3)2* + SiH3*, in the dose and purge of SiH3N(CH3)2. Its barrier on the bare face is 0.40 eV. Made ten times faster both ways, it raises the growth a few cycles later from 3.1e-07 to 2.4e-06, the most of 15 tried that pile up no residue. Over the last 20 of 200 more cycles the mean growth is 6.7e-06 with that haste, and 3.6e-07 without."}}, "rev-vdW-DF2, if every adsorbate crowds every other": {"50 to 650 °C": "no growth of NiSi2, with solid SiO2 favoured"}}, "one_simulated_cycle": {"about": "Cycle 100 of rev-vdW-DF2's simulation at 400 °C, on each nm². Only the largest amounts are given.", "doses": [{"dose": "Ni(acac)2", "gases_given_off_less_taken_up": {}, "left_after_its_purge": {"Si*": 16, "O*": 11}, "change_in_solids": {}}, {"dose": "SiH3N(CH3)2", "gases_given_off_less_taken_up": {}, "left_after_its_purge": {"Si*": 16, "O*": 11}, "change_in_solids": {}}]}, "simulated_window_up_to_400_°C": {"rev-vdW-DF2": "none", "r²SCAN+rVV10": "none", "optB88-vdW": "none", "RPBE": "none", "agreement": "No functional has one.", "rev-vdW-DF2, if every adsorbate crowds every other": "none"}}